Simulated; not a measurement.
{"formula": "Sc2HfCo3", "space_group": "P-3m1", "property": "orbital make-up of the electronic states", "method": {"name": "r²SCAN, with Löwdin's projections of the states", "program": "our DFT code", "known_error": "In our tests on 61 crystals, our DFT code and VASP agreed within 0.05 eV on a centre and 1 point on a share nine times in ten, but another choice of orbitals often changes a share by 10 to 60% of itself, and typically moves a centre by 0.1 eV, or by 0.3 for an early metal's d and 0.7 for a metal's p."}, "notes": ["Our DFT code projects the states on free atoms' orbitals, made orthogonal by Löwdin's method, and our own script averages over energy, so counts and shares are approximate.", "A shell's centre is the mean energy of the middle 80% of its filled states, over all its element's atoms, and its marks are the means around their 10% and 90% points. Its count includes its share of the bonds, so a formally empty shell has one too.", "Energies are from the Fermi level, and states are counted down to −12 eV, or −17 for Sc 3d and Hf 5d. A shell may have gaps between its marks, so its centre is a mean and needn't be a level. Weight in a distant band can pull a mark far out, and the centre too.", "Densities of states are of both spins, and are converged to about 5%, except beside narrow peaks and in dips. Those at the Fermi level are averaged over about 0.1 eV, so beside a steep edge they take in its tail.", "The rest of the states lies in shells that aren't named, such as most elements' outer s, or in no orbital, as between the atoms. Most metals' empty p shells aren't projected on, so their neighbours' counts and shares take in part of that weight.", "The d shell of Sc is wide enough to take in part of the neighbours' states, so its weight in the filled states and at the Fermi level can be too high.", "These states are calculated without spin–orbit coupling, which would split Hf 5d.", "The remaining notes are on the crystal's structure and ground state.", "r²SCAN puts the magnetic metals Cr, Fe and Co too low in energy beside many of their compounds, so one that has been made can seem unstable, most of all where that element is among its competing phases.", "r²SCAN can give a metal moments that are too large, or that the real one lacks, and can choose the wrong order."], "structure": {"cell": {"a": 4.446, "c": 10.9}, "sites": [["Sc", "1a", 0, 0, 0], ["Sc", "1b", 0, 0, 0.5], ["Sc", "2d", "1/3", "2/3", 0.1639], ["Hf", "2d", "1/3", "2/3", 0.6676], ["Co", "2c", 0, 0, 0.2536], ["Co", "2d", "1/3", "2/3", 0.4166], ["Co", "2d", "1/3", "2/3", 0.9131]], "relaxed_in": "r²SCAN", "starting_structure": "a calculated one from the Alexandria database"}, "values": {"filled_shells": {"Sc 3d": {"electrons_per_atom": 2.0, "centre_eV": -1.88, "lower_mark_eV": -3.6, "upper_mark_eV": -0.6}, "Hf 5d": {"electrons_per_atom": 3.2, "centre_eV": -2.26, "lower_mark_eV": -3.8, "upper_mark_eV": -0.7}, "Co 3d": {"electrons_per_atom": 7.9, "centre_eV": -1.88, "lower_mark_eV": -3.1, "upper_mark_eV": -0.9}}, "states_at_the_fermi_level_per_eV_per_atom": 0.37, "mean_states_per_eV_per_atom_in_ranges_from_the_fermi_level": {"−1.5 to 0 eV": 1.23, "−0.3 to 0 eV": 0.36, "0 to 0.3 eV": 0.35, "0 to 1.5 eV": 0.5}, "shares_at_the_fermi_level_percent": {"Sc 3d": 24, "Co 3d": 22, "Hf 5d": 20, "the rest": 34}, "states_at_the_fermi_level_per_eV_per_atom_of_its_element": {"Sc 3d": 0.27, "Hf 5d": 0.45, "Co 3d": 0.16}}, "ground_state": {"method": "r²SCAN", "program": "our DFT code", "energy_above_hull_meV_per_atom": 1, "magnetic_order": "ferromagnetic"}, "notes_on_the_results": {"notes": ["Within 1.5 eV of the Fermi level the density of states, per eV and atom and averaged over about 0.1 eV, is highest (2.41) at −1.00 eV. Within 1.5 eV of the Fermi level it is lowest (0.33) at +0.35 eV."]}, "run_times": {"this_property": ["Our DFT code, r²SCAN single point with density of states (12 atoms, 324 k-points, 1,734-point k-mesh for the density of states, spin-polarised): 3.6 min on 16 vCPUs (Intel Xeon)."]}}